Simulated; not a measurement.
{"formula": "Mn3Rh", "space_group": "I4/mmm", "property": "electric field gradients and quadrupole couplings", "method": {"name": "r²SCAN", "program": "dft", "known_error": "In our tests on 74 crystals, none a known magnet or with a U, 83 quadrupole couplings lay typically 10% from the measured ones, but small ones can be far off, and in four salts with nearly degenerate d orbitals Fe's Mössbauer splittings were mostly 1.6 to 3 times too large."}, "notes": ["The gradients are for atoms at rest. Vzz is the tensor's principal value of largest size. A coupling is the size of eQVzz/h, for the isotope's tabulated quadrupole moment Q (Stone, IAEA, INDC(NDS)-0833, 2021). A site's number counts its element's sites in the structure's order.", "The remaining notes are on the crystal's structure and ground state.", "r²SCAN can give a metal moments that are too large, or that the real one lacks, and can choose the wrong order.", "r²SCAN's large moments on Mn made several metals' volumes over 5% too large in our tests."], "caution": "Some of these results are doubtful; see the notes after them.", "structure": {"cell": {"a": 3.839, "c": 15.272}, "sites": [["Mn", "4c", 0, 0.5, 0], ["Mn", "4d", 0, 0.5, 0.25], ["Mn", "4e", 0, 0, 0.1222], ["Rh", "4e", 0, 0, 0.3761]], "relaxed_in": "r²SCAN", "starting_structure": "a calculated one from the Alexandria database"}, "values": {"sites": {"Mn1": {"Vzz_1e21_V_per_m2": 2.87, "asymmetry": 0.41, "Vzz_axis": "at right angles to c", "isotope": "55Mn", "quadrupole_coupling_size_MHz": 22.9, "highest_NQR_line_MHz": 6.66}, "Mn2": {"Vzz_1e21_V_per_m2": -1.42, "asymmetry": 0.0, "Vzz_axis": "along c", "isotope": "55Mn", "quadrupole_coupling_size_MHz": 11.3, "highest_NQR_line_MHz": 3.4}, "Mn3": {"Vzz_1e21_V_per_m2": 2.26, "asymmetry": 0.32, "Vzz_axis": "along c", "isotope": "55Mn", "quadrupole_coupling_size_MHz": 18.1, "highest_NQR_line_MHz": 5.31}, "Rh": {"Vzz_1e21_V_per_m2": 1.36, "asymmetry": 0.99}}}, "ground_state": {"method": "r²SCAN", "program": "dft", "energy_above_hull_meV_per_atom": 8, "magnetic_order": "ferrimagnetic"}, "notes_on_the_results": {"notes": ["By Löwdin's projections, Mn1's d orbitals hold 5.61 electrons, and dxy + dx²−y² − (dxz + dyz)/2 − dz² is 0.00, with z along the axis of Vzz; Mn2's d orbitals hold 5.55 electrons, and dxy + dx²−y² − (dxz + dyz)/2 − dz² is −0.04, with z along the axis of Vzz; Mn3's d orbitals hold 5.53 electrons, and dxy + dx²−y² − (dxz + dyz)/2 − dz² is +0.02, with z along the axis of Vzz. These counts move charge from anions to cations, so they compare only between sites with like neighbours, and to about 0.03 electron. A positive imbalance makes Vzz more positive, but uneven p orbitals, which aren't counted, often outweigh it.", "At Rh, a coarser mesh of k-points may change the gradient by up to a quarter, or by 0.04 × 10²¹ V/m² where it is small.", "The gradients are those of the magnetic state, whose order, uneven filling of the orbitals or slight distortion can give a site a gradient or an asymmetry that the structure's symmetry forbids. Where it makes a site's atoms differ, the largest is given. Vzz runs from −1.42 to −0.47 at Mn2. An NQR line leaves out the hyperfine field of that order, which would split it.", "Where the asymmetry is near 1, Vzz's sign and axis say little.", "The remaining notes are on the crystal's structure and ground state.", "The crystal lies 8 meV per atom above another structure of this formula, a measured one (COD 1523211) in space group Pm-3m.", "A non-collinear magnetic order, of which none was calculated, is likely to be lower.", "In its magnetic order, a distortion shifts atoms by up to 0.02 Å, which is averaged out in the structure that is given."]}, "run_times": {"this_property": ["r²SCAN single point with electric field gradients, 2 runs (8 atoms, spin-polarised): 74 s (1,728 k-points) and 2.4 min (3,888 k-points) on 16 vCPUs (Intel Xeon).", "r²SCAN single point (8 atoms, 784 k-points, spin-polarised): 79 s on 4 vCPUs (AMD EPYC).", "Together these used 63 vCPU-minutes."]}}